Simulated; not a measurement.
{"formula": "SrPd5Au7", "space_group": "Imm2", "property": "orbital make-up of the electronic states", "method": {"name": "r²SCAN, with Löwdin's projections of the states", "program": "our DFT code", "known_error": "In our tests on 61 crystals, our DFT code and VASP agreed within 0.05 eV on a centre and 1 point on a share nine times in ten, but another choice of orbitals often changes a share by 10 to 60% of itself, and typically moves a centre by 0.1 eV, or by 0.3 for an early metal's d and 0.7 for a metal's p."}, "notes": ["Our DFT code projects the states on free atoms' orbitals, made orthogonal by Löwdin's method, and our own script averages over energy, so counts and shares are approximate.", "A shell's centre is the mean energy of the middle 80% of its filled states, over all its element's atoms, and its marks are the means around their 10% and 90% points. Its count includes its share of the bonds, so a formally empty shell has one too.", "Energies are from the Fermi level, and states are counted down to −12 eV. A shell may have gaps between its marks, so its centre is a mean and needn't be a level. Weight in a distant band can pull a mark far out, and the centre too.", "Densities of states are of both spins, and are converged to about 5%, except beside narrow peaks and in dips. Those at the Fermi level are averaged over about 0.1 eV, so beside a steep edge they take in its tail.", "The rest of the states lies in shells that aren't named, such as most elements' outer s, or in no orbital, as between the atoms. Most metals' empty p shells aren't projected on, so their neighbours' counts and shares take in part of that weight.", "The empty d shell of Sr is projected on for the shares, and not for the counts.", "The d shell of Sr is wide enough to take in part of the neighbours' states, so its weight at the Fermi level can be too high.", "These states are calculated without spin–orbit coupling, which would split Au 5d."], "structure": {"cell": {"a": 5.475, "b": 9.284, "c": 9.271}, "sites": [["Sr", "2a", 0, 0, 0], ["Pd", "2b", 0, 0.5, 0.2681], ["Pd", "8e", 0.2501, 0.2495, 0.7501], ["Au", "2a", 0, 0, 0.3447], ["Au", "2a", 0, 0, 0.6621], ["Au", "2b", 0, 0.5, 0.7218], ["Au", "4d", 0, 0.284, 0.4987], ["Au", "4d", 0, 0.3459, 0.0012]], "relaxed_in": "r²SCAN", "starting_structure": "a calculated one from the Alexandria database"}, "values": {"filled_shells": {"Pd 4d": {"electrons_per_atom": 9.4, "centre_eV": -2.36, "lower_mark_eV": -4.9, "upper_mark_eV": -0.7}, "Au 5d": {"electrons_per_atom": 9.8, "centre_eV": -3.97, "lower_mark_eV": -5.5, "upper_mark_eV": -1.8}}, "states_at_the_fermi_level_per_eV_per_atom": 0.41, "mean_states_per_eV_per_atom_in_ranges_from_the_fermi_level": {"−1.5 to 0 eV": 1.13, "−0.3 to 0 eV": 0.5, "0 to 0.3 eV": 0.37, "0 to 1.5 eV": 0.3}, "shares_at_the_fermi_level_percent": {"Pd 4d": 53, "Au 5d": 14, "Sr 4d": 3, "the rest": 30}, "states_at_the_fermi_level_per_eV_per_atom_of_its_element": {"Sr 4d": 0.17, "Pd 4d": 0.57, "Au 5d": 0.11}}, "ground_state": {"method": "r²SCAN", "program": "our DFT code", "energy_above_hull_meV_per_atom": 39, "magnetic_order": "none"}, "notes_on_the_results": {"notes": ["Within 1.5 eV of the Fermi level the density of states, per eV and atom and averaged over about 0.1 eV, is highest (2.07) at the lower end of that range. Within 1.5 eV of the Fermi level it is lowest (0.21) at +1.25 eV."]}, "run_times": {"this_property": ["Our DFT code, r²SCAN single point with density of states, 2 runs (13 atoms, 8×8×8 k-mesh, 14×14×14 k-mesh for the density of states): 4.5 to 4.6 min each on 16 vCPUs (Intel Xeon).", "Of these, the runs added for the analysis of the shells (methods run: r²SCAN) used 71 vCPU-minutes.", "Of these, the runs added for the analysis of the Fermi level (methods run: r²SCAN) used 74 vCPU-minutes.", "A calculation may also rest on runs that weren't added for it."]}}